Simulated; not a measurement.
{"formula": "Pm2TbHoN4", "space_group": "P2/m", "property": "relaxed structure and formation energy", "method": {"name": "r²SCAN", "program": "our DFT code", "known_error": "On compounds of trivalent lanthanides with 4f in the core in our tests, it missed measured volumes by 1.5% and five formation enthalpies by 0.1 eV per atom on average. Its competing phases and elements may have used any of our builds. Put on one zero, their energies agreed within 0.13 meV per atom in nine of ten, but about one magnetic run in fifty ended in another state."}, "notes": ["A learned potential took the relaxation's first steps, and DFT finished it. No distortion of lower symmetry was looked for, except any that an order of spins or orbitals brings, so the crystal may be unstable against one.", "The hull is built from a list of measured and predicted phases of these elements, in the same method. Most of those were relaxed by a learned potential and then loosely by DFT, which in a few left the potential's cell as it was.", "The density takes Pm's mass number as 145.", "A label such as Pm1 counts that element's sites, in the structure's order.", "Our list of phases has no other structure of this formula, so none was compared.", "Pm, Tb and Ho are calculated as trivalent, with their 4f electrons held in the core, so those moments and levels are left out. Their PAW files are pslibrary's, regenerated with an added f projector that was set by agreement with VASP.", "Holding 4f in the core leaves false steps in formation energy from one lanthanide to the next. The energy above the hull mostly cancels these steps. A frozen 4f shell overstates the lanthanides' contraction. In our r²SCAN tests against measured cells, insulators' volumes were typically 2% too large with Pr or Nd and 1 to 2% too small with Dy to Tm, against 0.5% too large with Y, La or Lu.", "Promethium has no stable isotope, so this crystal is radioactive."], "caution": "Some of these results are doubtful; see the notes after them.", "structure": {"cell": {"a": 6.118, "b": 3.532, "c": 6.124, "beta": 109.45}, "sites": [["Pm", "1a", 0, 0, 0], ["Pm", "1e", 0.5, 0.5, 0], ["Tb", "1f", 0, 0.5, 0.5], ["Ho", "1g", 0.5, 0, 0.5], ["N", "2m", 0.2485, 0, 0.7413], ["N", "2n", 0.2546, 0.5, 0.2596]], "relaxed_in": "r²SCAN", "before_relaxation": {"source": "a calculated one from the Alexandria database", "space_group": "P2/m", "cell": {"a": 6.137, "b": 3.545, "c": 6.141, "beta": 109.42}, "sites": [["Pm", "1a", 0, 0, 0], ["Pm", "1e", 0.5, 0.5, 0], ["Tb", "1f", 0, 0.5, 0.5], ["Ho", "1g", 0.5, 0, 0.5], ["N", "2m", 0.2486, 0, 0.7419], ["N", "2n", 0.2542, 0.5, 0.2589]]}}, "values": {"formation_energy_eV_per_atom": -1.813, "energy_above_hull_meV_per_atom": 18, "band_gap_eV": 0.21, "gap_is_direct": true, "least_direct_gap_eV": 0.21, "density_g_per_cm3": 8.91, "volume_Å3_per_atom": 15.6, "magnetic_order_without_4f_moments": "none", "dimensions_of_bonding": 3, "is_polar": false, "nearest_neighbours_Å": {"Ho–N": 2.46, "Tb–N": 2.47, "Pm–N": 2.52}, "neighbours": {"Pm1": "6 N at 2.53 Å, 6 Pm at 3.53 Å, 4 Tb at 3.53 Å and 2 Ho at 3.53 Å [PmN₆ octahedron]", "Pm2": "6 N at 2.52 Å, 6 Pm at 3.53 Å, 4 Ho at 3.53 Å and 2 Tb at 3.53 Å [PmN₆ octahedron]", "Tb": "6 N at 2.47 Å, 4 Ho at 3.53 Å, 2 Tb at 3.53 Å and 6 Pm at 3.53 Å [TbN₆ octahedron]", "Ho": "6 N at 2.46 Å, 4 Tb at 3.53 Å, 2 Ho at 3.53 Å and 6 Pm at 3.53 Å [HoN₆ octahedron]", "N1": "1 Ho at 2.46 Å, 2 Tb at 2.47 Å and 3 Pm (2 at 2.52 and 1 at 2.53 Å)", "N2": "2 Ho at 2.46 Å, 1 Tb at 2.47 Å and 3 Pm (1 at 2.52 and 2 at 2.53 Å)"}, "lowest_mixture_of_other_formulas": [{"formula": "PmN", "space_group": "Fm-3m", "share_of_atoms": 0.5, "formation_energy_eV_per_atom": -1.671, "structure_is_from": "the Materials Project"}, {"formula": "HoN", "space_group": "Fm-3m", "share_of_atoms": 0.25, "formation_energy_eV_per_atom": -2.043, "structure_is_from": "the Materials Project"}, {"formula": "TbN", "space_group": "Fm-3m", "share_of_atoms": 0.25, "formation_energy_eV_per_atom": -1.939, "structure_is_from": "the Materials Project"}], "energy_above_that_mixture_meV_per_atom": 18}, "notes_on_the_results": {"notes": ["With a gap as narrow as this crystal's, r²SCAN can put the wrong valley lowest, as it does in Ge.", "Through its 6 N, Pm1 shares edges with 6 Pm, 4 Tb and 2 Ho, and corners with 6 Ho. Through its 6 N, Pm2 shares edges with 6 Pm, 2 Tb and 4 Ho, and corners with 6 Tb. Through its 6 N, Tb shares edges with 6 Pm, 2 Tb and 4 Ho, and corners with 6 Pm. Through its 6 N, Ho shares edges with 6 Pm, 4 Tb and 2 Ho, and corners with 6 Pm.", "The formation energy is relative to double hcp Pm, hcp Tb (taken without spin, though weak 5d moments would lower that metal by about 20 meV per atom in r²SCAN with 4f frozen), hcp Ho (taken without spin, though weak 5d moments would lower that metal by about 20 meV per atom in r²SCAN with 4f frozen) and N₂ molecules.", "No moments survive from a start with parallel spins.", "The band gap is direct, at Γ. The conduction bands are as low at the zone-boundary point k = (0.5, 0.5, −0.5), to within 0.01 eV. Here k is in the reciprocal axes of the conventional cell.", "In r²SCAN, a gap as narrow as this crystal's is often half the real one, or less."]}, "run_times": {"relaxation_and_ground_state": ["The learned potential PET-OMat, first guess at the structure, which DFT may not use (8 atoms): 7 s on 4 vCPUs (AMD EPYC).", "Our DFT code, r²SCAN single point, 5 runs (8 atoms): from 9 s (96 k-points, light settings) to 21 s (288 k-points) on 4 vCPUs (Intel Xeon), summing to 76 s.", "Our DFT code, r²SCAN relaxation (8 atoms, 128 k-points, 6 steps): 21 s on 4 vCPUs (Intel Xeon).", "Our DFT code, r²SCAN single point with band energies (8 atoms, 200 k-points, bands at 274 k-points): 13 s on 16 vCPUs (Intel Xeon).", "Our DFT code, r²SCAN single point with band energies (8 atoms, 200 k-points, bands at 30 k-points): 14 s on 4 vCPUs (Intel Xeon).", "Together these used 11 vCPU-minutes."]}}